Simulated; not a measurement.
{"what": "The least recoil energy that knocks GeF off a surface, as in sputtering and in the ion step of plasma atomic layer etching", "surface": "bare Ge(100), with buckled dimers (p(2×2)), then modified (added F: 8 in the cell, or 6.3 per nm²)", "kick": "It's given to the group GeF, led by its Ge, along the outward normal. All its atoms get the same velocity, whereas a real collision usually hits one. Of a recoil of the Ge alone, only 79% would be the motion of the group as a whole, so its threshold could be quite different.", "series": "Other records change the material, its ending, the modifier, its coverage, the kicked atoms or the angle.", "method": "Born–Oppenheimer molecular dynamics in plane-wave PAW DFT, with r²SCAN in VASP, a cutoff of 400 eV and no dipole correction. It has a shifted 2×2 mesh, Gaussian smearing of 0.08 eV, whose free energy it follows, and the PAW files F, Ge and H.", "search": "The kicked atoms are given one common velocity, and the rest start still, at 0 K. Velocity Verlet moves them on VASP's forces, with no thermostat and a time step that keeps each move under about 0.1 Å. As bonds stretch, the electrons are solved again from spin-polarised starts, and a lower state is taken. A trial near the threshold then goes back to about where that state became the lower. The energy that it still gains is added to the outward motion of the kicked atoms and their ligands. A trial ends once the leading atom has turned back, or has come clear, with whatever it carries, by 2.5 Å more than the covalent radii's sum and at least 4 Å, or by 0.8 Å less once it's over the whole slab and pulled by under 0.2 eV/Å. One that does neither in 1.6 ps or 700 steps, or that nears the slab's next image, counts as not leaving. One that is clear counts as leaving if it has energy to spare. That is its kinetic energy along the normal, less the binding that remains and the numerical drift of the total energy, of which a hot molecule, or one with atoms that weren't kicked, is charged only its rise's share. The binding comes from the slab and the fragment calculated apart, each neutral and as it stands. Kicks are tried until one that takes it off and one that doesn't lie within 6%. That assumes that a stronger kick never does less, which can fail where the atom runs into others or can take them with it. Where that seemed likely, a weaker kick was tried too.", "limits": "This is one site and one direction, and counts only the first flight. What leaves is taken to be neutral, and the electrons stay in their lowest state that was found. Their total spin is free to change, which a real flight may be too quick for, and would then cost more. There are no vibrations, which would spread the threshold, and no spin–orbit coupling, which would lower it for a heavy open-shell atom. It isn't the ion energy at which sputtering begins, since an ion passes on only part of its energy, and that has to be turned outwards.", "check_against_measurements": "Three thresholds in r²SCAN were checked against electron-beam damage. A threshold's largest part is the energy to free an atom, which was checked by 24 elements' cohesive energies, without zero-point or spin–orbit terms. In r²SCAN those are a mean of 0.36 eV (6%) off, and the differences between elements 0.51 eV (25%), of which 94% have the right sign. The three thresholds meet the marks that were set beforehand, but those differences miss theirs, of 20%, so a comparison between elemental solids is rough. Ge's own cohesive energy is 3.89 eV, 0.8% over its sublimation enthalpy at 298 K (CODATA, 1989). Its bonds to other elements weren't checked.", "slab": "F₈Ge₅₆H₁₆, over 128 Å². The slab was cut from the bulk crystal, with 7 atomic layers and an H-capped back. The lowest 2 layers and their H are held. Of the surface before its modification: The p(2×2) buckling stands in for the real face's closely related c(4×2). The modified layer is the lowest, in r²SCAN+rVV10 in our DFT code, of those that learned potentials proposed after 8,151 trial structures. A plasma leaves a layer that is less ordered, and often thicker. Its lattice is r²SCAN+rVV10's, from our DFT code. Its free atoms were relaxed in r²SCAN in VASP, to a largest force of 0.03 eV/Å.", "threshold_in_r²SCAN": {"eV": 5.91, "between_eV": [5.885, 6.209], "found": "where the spare energy vanishes, by interpolation", "the_Ge_leaves_just_above_it_as": "GeF", "ratio_to_the_frozen_removal_energy": 1.25}, "the_kicked_atoms": {"about": "In r²SCAN, before the kick. Bonds are judged by distance, up to 1.25 times the covalent radii's sum, but none is counted between a compound's cations, and only one for an H on a non-metal. Bader's charges scatter by about 0.1 e between like atoms, and divide a bond between the host's own atoms unreliably.", "kicked_mass_Da": 91.6, "depth_of_the_Ge_under_the_highest_atom_Å": 1.64, "bonds_to_the_rest_Å": {"Ge–Ge": [2.44, 2.44, 2.53]}, "bonds_within_the_group_Å": {"Ge–F": [1.76]}, "Bader_charges_e": {"the_kicked_Ge": 0.66, "the_whole_group": 0.01, "mean_of_the_atoms_that_hold_it": {"Ge": 0.2}}, "the_slab's_gap_on_these_k_points_eV": 1.36}, "frozen_removal_energy": {"about": "The energy to take the kicked atoms far away with every atom frozen, theirs and the slab's, as single points on the r²SCAN structure. The slab and the free atoms are each neutral, and each the lowest that a few starting spins led to. The other methods start from r²SCAN's electronic states, and only rVV10 has long-range dispersion. Nothing relaxes, so it's more than a desorption energy.", "eV": {"r²SCAN": 4.71, "r²SCAN+rVV10": 4.9, "PBEsol": 4.59, "RPBE": 3.71, "HSE06": 4.78}, "the_methods": "agree that it costs energy", "spread_eV": 1.19, "spread_%_of_r²SCAN's": 25.1, "moments_in_r²SCAN_μB": {"free GeF": 1, "the slab that is left": 1.0}}, "trials_in_r²SCAN": [{"kick_eV": 5.885, "outcome": "GeF comes clear, but would fall back", "after_fs": 222, "steps_calculated": 71, "highest_rise_of_the_group's_centre_Å": 4.11, "kinetic_energy_along_the_normal_eV": 0.54, "binding_that_remains_eV": 0.5, "spare_eV": -0.03, "gained_by_changes_of_spin_state_eV": 0.04, "drift_of_the_total_energy_%_of_the_kick": 1.2}, {"kick_eV": 6.209, "outcome": "GeF leaves", "after_fs": 201, "steps_calculated": 65, "highest_rise_of_the_group's_centre_Å": 4.16, "kinetic_energy_along_the_normal_eV": 0.84, "binding_that_remains_eV": 0.44, "spare_eV": 0.34, "gained_by_changes_of_spin_state_eV": 0.04, "drift_of_the_total_energy_%_of_the_kick": 1.0}, {"kick_eV": 6.898, "outcome": "GeF leaves", "after_fs": 168, "steps_calculated": 60, "highest_rise_of_the_group's_centre_Å": 4.22, "kinetic_energy_along_the_normal_eV": 1.68, "binding_that_remains_eV": 0.5, "spare_eV": 1.1, "gained_by_changes_of_spin_state_eV": 0.03, "drift_of_the_total_energy_%_of_the_kick": 1.1}], "the_slowest_flight_that_left": {"about": "In r²SCAN, after the kick of 6.209 eV. The rise, the kinetic energy and the pull are along the normal, for the centre of mass of the kicked atoms with any ligands that hung on them, less any that have broken away. Their moment is that within the PAW spheres, which hold only part of it.", "columns": ["fs", "rise_Å", "kinetic_energy_eV", "the_cell's_potential_energy_eV", "pull_back_eV_per_Å", "moment_μB"], "rows": [[15.37, 0.54, 5.38, 0.82, 2.78, 0.0], [31.95, 1.06, 3.74, 2.29, 3.22, 0.0], [50.79, 1.54, 2.69, 3.1, 1.56, 0.0], [73.67, 2.05, 2.21, 3.27, 0.79, 0.04], [96.55, 2.52, 1.81, 3.33, 0.87, 0.0], [122.71, 3.0, 1.4, 3.66, 0.77, 0.0], [155.4, 3.52, 1.05, 4.29, 0.51, 0.15], [191.36, 4.03, 0.87, 4.59, 0.23, 0.24]], "hardest_pull_eV_per_Å": 3.39, "at_a_rise_of_Å": 0.89, "as_GeF_comes_clear": {"angle_from_the_normal_deg": 19, "kinetic_energy_of_its_sideways_motion_eV": 0.1, "kinetic_energy_of_its_rotation_and_vibration_eV": 0.12, "kinetic_energy_of_the_slab_eV": 0.62, "largest_move_of_an_atom_of_the_slab_Å": 1.38}}, "tests_of_the_method": {"The frozen removal energy in r²SCAN on a Γ-centred 3×3 mesh": {"eV": 4.72, "difference_eV": 0.01, "difference_%": 0.1}}, "structure": {"about": "In Å, with atoms counted from 0.", "cell": [[11.313, 0.0, 0.0], [0.0, 11.313, 0.0], [0.0, 0.0, 24.9]], "symbols": ["Ge", "Ge", "Ge", "Ge", "Ge", "Ge", "Ge", "Ge", "Ge", "Ge", "Ge", "Ge", "Ge", "Ge", "Ge", "Ge", "H", "H", "H", "H", "H", "H", "H", "H", "H", "H", "H", "H", "H", "H", "H", "H", "Ge", "Ge", "Ge", "Ge", "Ge", "Ge", "Ge", "Ge", "Ge", "Ge", "Ge", "Ge", "Ge", "Ge", "Ge", "Ge", "Ge", "Ge", "Ge", "Ge", "Ge", "Ge", "Ge", "Ge", "Ge", "Ge", "Ge", "Ge", "Ge", "Ge", "Ge", "Ge", "Ge", "Ge", "Ge", "Ge", "Ge", "Ge", "Ge", "Ge", "F", "F", "F", "F", "F", "F", "F", "F"], "positions": [[8.485, 5.657, 2.938], [0.0, 8.485, 2.938], [8.485, 0.0, 2.938], [0.0, 2.828, 2.938], [2.828, 5.657, 2.938], [5.657, 8.485, 2.938], [2.828, 0.0, 2.938], [5.657, 2.828, 2.938], [9.899, 4.243, 4.352], [1.414, 7.071, 4.352], [9.899, 9.899, 4.352], [1.414, 1.414, 4.352], [4.243, 4.243, 4.352], [7.071, 7.071, 4.352], [4.243, 9.899, 4.352], [7.071, 1.414, 4.352], [7.63, 4.815, 2.007], [9.34, 6.498, 2.007], [0.842, 9.34, 2.007], [10.472, 7.63, 2.007], [7.648, 10.459, 2.0], [9.322, 0.855, 2.0], [10.459, 1.992, 2.0], [0.855, 3.665, 2.0], [1.992, 4.802, 2.0], [3.665, 6.511, 2.0], [4.802, 7.648, 2.0], [6.511, 9.322, 2.0], [1.974, 10.472, 2.007], [3.683, 0.842, 2.007], [4.815, 1.974, 2.007], [6.498, 3.683, 2.007], [0.015, 5.642, 5.761], [2.845, 8.468, 5.76], [11.298, 0.015, 5.761], [2.811, 2.846, 5.76], [5.642, 5.672, 5.761], [8.468, 8.502, 5.76], [5.672, 11.299, 5.761], [8.502, 2.811, 5.76], [1.413, 4.243, 7.24], [4.243, 7.07, 7.24], [1.415, 9.899, 7.111], [4.242, 1.415, 7.112], [7.072, 4.242, 7.111], [9.899, 7.072, 7.112], [7.07, 9.9, 7.24], [9.899, 1.413, 7.24], [2.828, 5.656, 8.694], [5.656, 8.485, 8.694], [2.829, 0.001, 8.496], [5.657, 2.829, 8.496], [8.486, 5.657, 8.496], [11.314, 8.486, 8.496], [8.484, 0.0, 8.694], [-0.001, 2.828, 8.694], [4.294, 4.192, 10.033], [7.122, 7.02, 10.033], [4.191, 9.951, 10.034], [7.019, 1.466, 10.033], [9.848, 4.294, 10.034], [1.363, 7.123, 10.033], [9.951, 9.848, 10.033], [1.466, 1.363, 10.033], [6.177, 5.137, 11.273], [9.006, 7.965, 11.273], [5.137, 0.521, 11.274], [7.964, 3.35, 11.274], [10.793, 6.178, 11.274], [2.307, 9.006, 11.274], [0.52, 10.794, 11.273], [3.349, 2.309, 11.273], [11.254, 5.724, 12.908], [2.767, 8.553, 12.908], [0.062, 11.256, 12.906], [8.424, 2.895, 12.908], [2.894, 2.771, 12.906], [5.597, 0.067, 12.908], [5.719, 5.599, 12.906], [8.55, 8.428, 12.906]], "held_atoms": [0, 1, 2, 3, 4, 5, 6, 7, 8, 9, 10, 11, 12, 13, 14, 15, 16, 17, 18, 19, 20, 21, 22, 23, 24, 25, 26, 27, 28, 29, 30, 31], "kicked_atoms": [64, 78], "direction_of_the_kick": [0, 0, 1], "moves_of_over_0.2_Å_by_the_end_of_the_trial_at_6.209_eV": {"Ge 51": [0.03, 0.19, 0.2], "Ge 52": [-0.19, -0.04, 0.21], "Ge 56": [0.41, 0.45, 0.3], "Ge 57": [-0.45, -0.41, 0.3], "Ge 59": [0.13, 0.34, 0.23], "Ge 60": [-0.33, -0.13, 0.23], "Ge 64": [-0.07, 0.06, 4.3], "Ge 65": [-0.24, -0.22, 0.03], "Ge 67": [0.15, -0.16, 0.96], "Ge 71": [0.22, 0.24, 0.03], "F 72": [-0.16, 0.14, 0.02], "F 74": [0.16, -0.18, 0.16], "F 75": [0.94, -0.95, -0.35], "F 76": [0.27, -0.11, 0.12], "F 77": [-0.14, 0.15, 0.02], "F 78": [1.45, -1.41, 3.63], "F 79": [0.11, -0.28, 0.12]}}, "run_times": ["r²SCAN relaxation in VASP (80 atoms): 786 s on 32 vCPUs (Intel Xeon).", "single point in VASP (r²SCAN), 7 runs (78 to 80 atoms): 102 to 852 s each on 32 vCPUs (AMD EPYC, Intel Xeon).", "single points of a free atom or molecule in VASP, in several spin states (r²SCAN), 4 runs (2 atoms): 54 to 81 s each on 16 vCPUs (AMD EPYC, Intel Xeon).", "a leg of a r²SCAN trajectory in VASP, 6 runs (80 atoms): 2,378 to 5,565 s each on 32 vCPUs (AMD EPYC, Intel Xeon).", "single points in VASP (r²SCAN, r²SCAN+rVV10, PBEsol, RPBE), 2 runs (78 to 80 atoms): 216 to 923 s each on 32 vCPUs (AMD EPYC).", "single points of a free atom or molecule in VASP, in several spin states (r²SCAN, r²SCAN+rVV10, PBEsol, RPBE) (2 atoms): 76 s on 16 vCPUs (Intel Xeon).", "r²SCAN single point in VASP, with Bader's charges by critic2 (80 atoms): 109 s on 32 vCPUs (Intel Xeon).", "single points in VASP (r²SCAN, HSE06), 2 runs (78 to 80 atoms): 1,249 to 2,192 s each on 32 vCPUs (AMD EPYC).", "single points of a free atom or molecule in VASP, in several spin states (r²SCAN, HSE06) (2 atoms): 82 s on 16 vCPUs (Intel Xeon)."]}